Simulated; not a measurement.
{"material": "amorphous Si₆₄Mg₃₆ oxide", "nominal_atomic_percent": {"Mg": 13.64, "O": 62.12, "Si": 24.24}, "how_its_cells_were_made": "The learned potential PET-MAD-S 1.6 cooled 6 melts of about 99 atoms (starting temperature 3400 to 4200 K) at 75 to 92 K/ps, with its pressure corrected to DFT's, to 45% of their starting temperature, and then to 300 K in a few ps. VASP, in r²SCAN+rVV10 without spin, then relaxed each glass's atoms and volume at 0 K. Springs kept the hot anions from pairing. So fast a quench leaves more disorder than a real glass has, and the composition may really crystallise or unmix.", "cell": "Number 2 of 6. One cell's values scatter about the glass's.", "atoms_in_the_cell": {"Mg": 13, "O": 61, "Si": 24}, "structure": {"method": "A learned potential's quench, last relaxed in r²SCAN+rVV10 by our DFT code.", "cubic_cell_side_angstrom": 10.699, "positions_angstrom": {"Mg": [[1.77, 2.94, 5.02], [1.87, 0.29, 8.53], [3.88, 2.9, 10.28], [5.09, 0.6, 3.03], [6.67, 2.17, 8.61], [5.12, 5.33, 1.84], [4.54, 8.46, 1.56], [0.62, 9.23, 6.6], [1.19, 8.28, 10.59], [5.78, 10.45, 0.17], [1.1, 6.71, 8.07], [6.42, 3.76, 4.0], [9.39, 8.15, 4.72]], "O": [[3.21, 4.38, 8.44], [10.28, 6.02, 4.88], [10.41, 3.37, 4.45], [2.16, 5.05, 4.92], [6.09, 1.21, 1.51], [1.57, 10.57, 2.3], [9.64, 2.86, 7.52], [6.7, 6.15, 9.94], [5.86, 2.85, 10.22], [4.56, 0.47, 6.21], [8.4, 10.29, 1.15], [3.93, 4.8, 0.16], [1.5, 7.24, 3.64], [0.11, 0.39, 7.48], [3.05, 5.58, 2.46], [10.53, 8.69, 1.32], [8.19, 0.98, 7.91], [6.89, 9.83, 6.65], [1.95, 10.14, 10.31], [1.44, 2.99, 7.04], [0.17, 5.14, 7.84], [9.44, 8.41, 6.63], [8.92, 6.81, 8.8], [3.99, 10.51, 1.28], [2.85, 3.08, 3.44], [10.48, 1.15, 0.48], [9.17, 5.23, 0.13], [6.86, 7.82, 4.98], [9.37, 5.04, 2.69], [2.9, 10.14, 4.48], [2.68, 7.89, 1.33], [9.19, 1.22, 5.5], [5.56, 1.98, 4.36], [2.45, 9.85, 7.07], [5.49, 8.5, 10.41], [0.3, 3.59, 1.28], [1.43, 7.32, 6.27], [1.98, 6.44, 9.73], [2.28, 1.83, 0.6], [7.99, 4.46, 4.82], [3.64, 2.85, 6.12], [0.67, 6.14, 1.38], [9.32, 1.4, 2.87], [5.87, 7.07, 2.41], [4.57, 8.61, 5.95], [6.19, 0.23, 9.07], [3.24, 1.83, 8.65], [8.2, 2.26, 0.61], [5.77, 9.46, 3.03], [0.88, 1.21, 4.38], [8.3, 8.38, 3.0], [0.25, 8.42, 8.7], [6.06, 2.63, 6.92], [8.36, 9.32, 8.89], [6.29, 7.7, 7.78], [6.42, 3.84, 1.96], [4.36, 6.62, 8.91], [8.23, 7.7, 0.53], [4.85, 4.86, 3.98], [0.26, 9.45, 4.55], [0.72, 2.98, 9.48]], "Si": [[8.27, 6.44, 10.22], [9.07, 1.07, 1.28], [3.59, 9.92, 5.97], [9.56, 1.3, 7.1], [3.31, 4.56, 3.74], [10.03, 1.77, 4.25], [6.61, 2.62, 0.94], [7.33, 10.31, 8.14], [5.73, 7.34, 9.3], [5.07, 1.97, 5.89], [6.13, 8.43, 6.34], [0.25, 3.62, 8.03], [9.42, 4.73, 4.28], [1.96, 6.74, 2.17], [0.75, 2.42, 0.29], [8.99, 8.77, 1.47], [2.44, 0.15, 0.96], [2.99, 3.02, 7.61], [1.22, 6.4, 5.0], [3.33, 5.6, 9.6], [6.63, 8.14, 3.34], [9.39, 8.25, 8.23], [10.22, 5.01, 1.34], [1.39, 10.38, 3.88]]}}, "density": {"method": "The volume that VASP's r²SCAN+rVV10 gave after the learned potential's quench.", "known_error": "It was 4% from the measured density (root mean square) in 45 oxide glasses and dense films.", "g_per_cm3": 2.67}, "thermal_conductivity": {"method": "Calculated by the harmonic theory of Allen and Feldman, in r²SCAN+rVV10 without spin, by our plane-wave PAW DFT code. That relaxed the cell's atoms again at its volume, to 0.003 eV/Å, and found its force constants by perturbation theory, at 500 eV and Γ. They were interpolated to 4×4×4 wavevectors, with the long-ranged forces of the Born charges. A mode's diffusivity sums its couplings to the others by the heat flux, and we gave that sum's delta function a Gaussian's standard deviation of 1.5 meV, which is four spacings of the lower half of the modes. The modes have Bose–Einstein statistics, and the structure is frozen at every temperature. Anharmonicity, the long free paths of sound waves, any electrons' heat and a film's interfaces are left out.", "known_error": "It usually reads low, and it failed its check on films. For about 55 bulk oxide glasses at room temperature, it gave a median 0.8 of the measured value, and 0.65 to 1.1 for eight in ten. About a quarter of those were measured as diffusivities, which we multiplied by our own heat capacities. For 19 oxide and nitride films the median was 0.8 too, but that range was 0.5 to 1.6, and it predicted the changes between one laboratory's films no better than assuming none. In–Zn and In–Ga–Zn oxides read 0.45 to 0.75, and no oxide of Hf or Zr could be checked. Other temperatures are nearly unchecked, and the cold values can be much lower still, as Si₃N₄'s was at 100 K.", "at_300_k_w_per_m_k": 0.999, "along_x_y_and_z_at_300_k_w_per_m_k": [1.0, 0.887, 1.11], "by_temperature_w_per_m_k": {"100 K": 0.471, "150 K": 0.678, "200 K": 0.822, "250 K": 0.924, "300 K": 0.999, "400 K": 1.1, "500 K": 1.16, "600 K": 1.2}}, "dielectric_response": {"method": "Perturbation theory in r²SCAN+rVV10 by our DFT code, on a shifted 2×2×2 mesh, with the ions' part from the harmonic modes at Γ. One soft mode can dominate that part in a cell.", "known_error": "These weren't themselves checked against measurements. In 356 oxide cells both constants were a median 2% above those of a method in VASP, whose static constant erred by about 25% against measured oxides. That one was 1.6 to 1.8 times too high for five of nine films with much La or Zr, and only 0.4 to 0.6 of the four highest measured constants, those of Nb₂O₅, SrTa₂O₆, LaLuO₃ and a bismuth borate.", "electronic_dielectric_constant": 2.46, "static_dielectric_constant": 6.08, "mean_born_charges_e": {"Mg": 2.04, "O": -1.67, "Si": 3.13}}, "run_times": ["r²SCAN+rVV10 relaxation, perturbation theory with a field and Allen–Feldman sums in our DFT code (98 atoms): 383 s on 16 vCPUs (AMD EPYC)."]}